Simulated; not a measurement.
{"formula": "Bi2Pt2O7", "space_group": "Fd-3m", "property": "large polarons", "method": {"name": "r²SCAN, by Fröhlich's model and Feynman's solution of it, from the band masses, the Born charges and the vibrations at Γ", "program": "dft", "known_error": "In our tests on six simple semiconductors and halides, the electrons' coupling lay within 20% of the value that follows from measurements in five (listed by Devreese, arXiv:cond-mat/0004497) and was half of it in CuCl (whose measured phonon we took from memory), and holes, edges of d or f bands and compounds of Pb, Bi or Po weren't tested."}, "notes": ["Spin–orbit coupling is left out. Where the edge is made of the p, d or f levels of Bi or Pt, it can change a mass severalfold, and the other values change with the mass.", "Masses are in electron masses, at the polar phonons' energy from each band edge, and α is the Fröhlich coupling. The model leaves out short-range forces, which can trap a carrier whatever its α.", "The remaining notes are on the crystal's structure and ground state.", "The ground state's two gaps alone don't show whether spin–orbit coupling has inverted the bands.", "With spin–orbit coupling a gap in r²SCAN is usually too narrow, unless the bands are inverted, so it needn't be nearer the real one than the gap without."], "caution": "Some of these results are doubtful; see the notes after them.", "values": {"electron_frohlich_coupling": null, "electron_polaron_binding_meV": null, "electron_polaron_mass_m_e": null, "hole_frohlich_coupling": null, "hole_polaron_binding_meV": null, "hole_polaron_mass_m_e": null, "mean_longitudinal_polar_phonon_meV": null}, "structure": {"origin_choice": 2, "cell": {"a": 10.423}, "sites": [["Bi", "16c", 0, 0, 0], ["Pt", "16d", 0.5, 0.5, 0.5], ["O", "8a", 0.125, 0.125, 0.125], ["O", "48f", 0.4183, 0.125, 0.125]], "relaxed_in": "r²SCAN", "starting_structure": "a calculated one from the Materials Project"}, "ground_state": {"method": "r²SCAN", "program": "dft", "energy_above_hull_meV_per_atom": 11, "magnetic_order": "none"}, "notes_on_the_results": {"notes": ["A vibration at Γ is too near zero to tell whether the crystal would distort. It lies at 12i cm⁻¹, and its kinetic energy is 100% Bi.", "ε∞ is 8.57. What follows is for the undistorted crystal, and leaves out any vibration that stays imaginary with the long wave's own field. By the others, 1/ε∞ − 1/ε₀, as a mean over directions, is 0.0875. The longitudinal polar modes that screen most lie between 4 and 77 meV. One mean stands for them only roughly. Of all this, only ε∞ counts as a value.", "Electrons, at X: the conductivity mass is 1.2, and α uses ⟨√m⟩² = 1.1, over 2 bands. Summed over the polar modes, α is 2.32, and with a mean phonon of 27 meV the length √(ħ/2mω) is 11.2 Å. The polaron is bound by 64.4 meV, and its mass is 2.0. The bands' mixing, which is left out, would make the polaron heavier. By direction and band, the masses run from about 0.52 to 2.7 or more, so one mass stands for them only roughly. None of these numbers for the electrons counts as a value, since the crystal may distort.", "Holes, at Γ: the conductivity mass is 1.6, and α uses ⟨√m⟩² = 1.5, over 3 bands. Summed over the polar modes, α is 2.67, and with a mean phonon of 27 meV the length √(ħ/2mω) is 9.7 Å. The polaron is bound by 74.6 meV, and its mass is 2.8. The bands' mixing, which is left out, would make the polaron heavier. By direction and band, the masses run from about 0.88 to 3.5 or more, so one mass stands for them only roughly. None of these numbers for the holes counts as a value, since the crystal may distort.", "With so narrow a calculated gap, ε∞ and a light band's mass can be far off, and the polarons' values with them.", "The remaining notes are on the crystal's structure and ground state.", "In our tests on compounds of Rh, Ir, Pd, Pt or Au with oxygen or a halogen, so narrow a gap in r²SCAN was typically 45 to 65% narrower than HSE06's, which may itself be too wide."]}, "run_times": {"this_property": ["r²SCAN DFPT Γ-point phonons, permittivity and Born charges with their ground state (22 atoms, 5×5×5 k-mesh, 5×5×5 k-mesh for the density and further k-points of its own for the field's response): 86 s on 16 vCPUs (AMD EPYC).", "r²SCAN DFPT Γ-point phonons with their ground state (22 atoms, 7×7×7 k-mesh): 2.9 min on 16 vCPUs (AMD EPYC).", "r²SCAN single point with band energies, 2 runs (22 atoms, 3×3×3 k-mesh): 9 s (bands at 56 k-points) and 9 s (bands at 49 k-points) on 16 vCPUs (AMD EPYC).", "Together these used 74 vCPU-minutes."]}}